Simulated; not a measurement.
{"series": "recombinative desorption, as the top layers change (reaction: Cl* + H* → HCl(g); crystal: Si; face: (001)-2×1; cover of the other sites: none; site: the two atoms of one dimer)", "what_changes": "the top layers", "about": "These values are gathered from the members' own records, and the series may have further members that aren't given here. A pair of members is compared in the methods that have both. The methods disagree on it if two put it in opposite orders, each by more than any stated margin, and it's otherwise too close to tell if one is within that margin. Signs are counted likewise. A percentage is null where the mean size is within the margin. Agreement between methods doesn't show that they're right.", "quantities": [{"quantity": "the barrier from the lowest earlier minimum on the surface to the saddle, in eV", "methods_and_checks": ["Plane-wave PAW DFT on slabs in the DFT code, with no zero-point terms. A learned potential proposed the structures, r²SCAN+rVV10 converged them, and any other method is a single point on those. This sort of step missed our check against measurements. Against 6 measured barriers to the desorption of H₂ from Si, Ge and diamond, and of HCl and HBr from Ge, with zero-point terms added and the lowest of our mechanisms for each, r²SCAN+rVV10 was off by 0.33 eV on average (15% of their mean size), and too high in 4. On the same structures the error was 0.34 eV (15%) in HSE06-D3(BJ), 0.43 eV (19%) in rev-vdW-DF2, 0.49 eV (21%) in RPBE. Of 8 differences over 0.3 eV between those cases, r²SCAN+rVV10 had the right sign in 8, and was off by 0.63 eV (39%) on average. Most of the references rest on desorption peaks with an assumed prefactor, and are uncertain by about 15%. The largest misses, on diamond, are each for one mechanism. RPBE has no dispersion term, so can put a state that dispersion binds, as it does a large adsorbed molecule, far too high. The methods' agreement is therefore also counted without it."], "members": [{"member": "the crystal's own, at the two atoms of one dimer (Si–Cl and Si–H)", "note": "The path rises with no saddle."}, {"member": "with its top layer of Ge, at the two atoms of one dimer (Ge–Cl and Ge–H)", "r²SCAN+rVV10": 1.65, "HSE06-D3(BJ)": 1.66, "rev-vdW-DF2": 1.44, "RPBE": 1.45}, {"member": "with its top three layers of Ge, at the two atoms of one dimer (Ge–Cl and Ge–H)", "r²SCAN+rVV10": 1.65, "HSE06-D3(BJ)": 1.66, "rev-vdW-DF2": 1.41, "RPBE": 1.44}, {"member": "with its top two layers of Ge, at the two atoms of one dimer (Ge–Cl and Ge–H)", "r²SCAN+rVV10": 1.65, "HSE06-D3(BJ)": 1.67, "rev-vdW-DF2": 1.42, "RPBE": 1.44}], "agreement": {"margin": 0.03, "all methods but RPBE": {"on_each_member's_sign": {"agree": 3, "disagree": 0}, "on_each_pair's_order": {"agree": 0, "disagree": 0, "too_close_to_tell": 3}}, "all methods": {"on_each_member's_sign": {"agree": 3, "disagree": 0}, "on_each_pair's_order": {"agree": 0, "disagree": 0, "too_close_to_tell": 3}}, "HSE06-D3(BJ) against r²SCAN+rVV10": {"on_each_member's_sign": {"agree": 3, "disagree": 0}, "on_each_pair's_order": {"agree": 0, "disagree": 0, "too_close_to_tell": 3}, "mean_difference": 0.0133, "mean_absolute_difference_as_percent_of_the_mean_size": 0.8, "mean_absolute_difference_in_changes_between_members_as_percent_of_their_mean_size": null}, "rev-vdW-DF2 against r²SCAN+rVV10": {"on_each_member's_sign": {"agree": 3, "disagree": 0}, "on_each_pair's_order": {"agree": 0, "disagree": 0, "too_close_to_tell": 3}, "mean_difference": -0.227, "mean_absolute_difference_as_percent_of_the_mean_size": 13.7, "mean_absolute_difference_in_changes_between_members_as_percent_of_their_mean_size": null}, "RPBE against r²SCAN+rVV10": {"on_each_member's_sign": {"agree": 3, "disagree": 0}, "on_each_pair's_order": {"agree": 0, "disagree": 0, "too_close_to_tell": 3}, "mean_difference": -0.207, "mean_absolute_difference_as_percent_of_the_mean_size": 12.5, "mean_absolute_difference_in_changes_between_members_as_percent_of_their_mean_size": null}}}, {"quantity": "the largest rise on the whole way from the reactants to the products, any desorption included, in eV", "methods_and_checks": ["Plane-wave PAW DFT on slabs in the DFT code, with no zero-point terms. A learned potential proposed the structures, r²SCAN+rVV10 converged them, and any other method is a single point on those. This sort of step missed our check against measurements. Against 6 measured barriers to the desorption of H₂ from Si, Ge and diamond, and of HCl and HBr from Ge, with zero-point terms added and the lowest of our mechanisms for each, r²SCAN+rVV10 was off by 0.33 eV on average (15% of their mean size), and too high in 4. On the same structures the error was 0.34 eV (15%) in HSE06-D3(BJ), 0.43 eV (19%) in rev-vdW-DF2, 0.49 eV (21%) in RPBE. Of 8 differences over 0.3 eV between those cases, r²SCAN+rVV10 had the right sign in 8, and was off by 0.63 eV (39%) on average. Most of the references rest on desorption peaks with an assumed prefactor, and are uncertain by about 15%. The largest misses, on diamond, are each for one mechanism. RPBE has no dispersion term, so can put a state that dispersion binds, as it does a large adsorbed molecule, far too high. The methods' agreement is therefore also counted without it."], "members": [{"member": "the crystal's own, at the two atoms of one dimer (Si–Cl and Si–H)", "note": "No saddle was found.", "r²SCAN+rVV10": 2.92, "HSE06-D3(BJ)": 2.85, "rev-vdW-DF2": 2.66, "RPBE": 2.31}, {"member": "with its top layer of Ge, at the two atoms of one dimer (Ge–Cl and Ge–H)", "r²SCAN+rVV10": 1.96, "HSE06-D3(BJ)": 1.93, "rev-vdW-DF2": 1.66, "RPBE": 1.45}, {"member": "with its top three layers of Ge, at the two atoms of one dimer (Ge–Cl and Ge–H)", "r²SCAN+rVV10": 1.91, "HSE06-D3(BJ)": 1.87, "rev-vdW-DF2": 1.56, "RPBE": 1.44}, {"member": "with its top two layers of Ge, at the two atoms of one dimer (Ge–Cl and Ge–H)", "r²SCAN+rVV10": 1.92, "HSE06-D3(BJ)": 1.87, "rev-vdW-DF2": 1.57, "RPBE": 1.44}], "agreement": {"margin": 0.03, "all methods but RPBE": {"on_each_member's_sign": {"agree": 4, "disagree": 0}, "on_each_pair's_order": {"agree": 5, "disagree": 0, "too_close_to_tell": 1}}, "all methods": {"on_each_member's_sign": {"agree": 4, "disagree": 0}, "on_each_pair's_order": {"agree": 3, "disagree": 0, "too_close_to_tell": 3}}, "HSE06-D3(BJ) against r²SCAN+rVV10": {"on_each_member's_sign": {"agree": 4, "disagree": 0}, "on_each_pair's_order": {"agree": 5, "disagree": 0, "too_close_to_tell": 1}, "mean_difference": -0.0475, "mean_absolute_difference_as_percent_of_the_mean_size": 2.2, "mean_absolute_difference_in_changes_between_members_as_percent_of_their_mean_size": 4.2}, "rev-vdW-DF2 against r²SCAN+rVV10": {"on_each_member's_sign": {"agree": 4, "disagree": 0}, "on_each_pair's_order": {"agree": 5, "disagree": 0, "too_close_to_tell": 1}, "mean_difference": -0.315, "mean_absolute_difference_as_percent_of_the_mean_size": 14.5, "mean_absolute_difference_in_changes_between_members_as_percent_of_their_mean_size": 10.4}, "RPBE against r²SCAN+rVV10": {"on_each_member's_sign": {"agree": 4, "disagree": 0}, "on_each_pair's_order": {"agree": 3, "disagree": 0, "too_close_to_tell": 3}, "mean_difference": -0.517, "mean_absolute_difference_as_percent_of_the_mean_size": 23.8, "mean_absolute_difference_in_changes_between_members_as_percent_of_their_mean_size": 14.7}}}, {"quantity": "the reaction energy, in eV", "methods_and_checks": ["Plane-wave PAW DFT on slabs in the DFT code, with no zero-point terms. A learned potential proposed the structures, r²SCAN+rVV10 converged them, and any other method is a single point on those. This sort of step missed our check against measurements. Against 6 measured barriers to the desorption of H₂ from Si, Ge and diamond, and of HCl and HBr from Ge, with zero-point terms added and the lowest of our mechanisms for each, r²SCAN+rVV10 was off by 0.33 eV on average (15% of their mean size), and too high in 4. On the same structures the error was 0.34 eV (15%) in HSE06-D3(BJ), 0.43 eV (19%) in rev-vdW-DF2, 0.49 eV (21%) in RPBE. Of 8 differences over 0.3 eV between those cases, r²SCAN+rVV10 had the right sign in 8, and was off by 0.63 eV (39%) on average. Most of the references rest on desorption peaks with an assumed prefactor, and are uncertain by about 15%. The largest misses, on diamond, are each for one mechanism. RPBE has no dispersion term, so can put a state that dispersion binds, as it does a large adsorbed molecule, far too high. The methods' agreement is therefore also counted without it."], "members": [{"member": "the crystal's own, at the two atoms of one dimer (Si–Cl and Si–H)", "r²SCAN+rVV10": 2.92, "HSE06-D3(BJ)": 2.85, "rev-vdW-DF2": 2.66, "RPBE": 2.31}, {"member": "with its top layer of Ge, at the two atoms of one dimer (Ge–Cl and Ge–H)", "r²SCAN+rVV10": 1.96, "HSE06-D3(BJ)": 1.93, "rev-vdW-DF2": 1.66, "RPBE": 1.31}, {"member": "with its top three layers of Ge, at the two atoms of one dimer (Ge–Cl and Ge–H)", "r²SCAN+rVV10": 1.91, "HSE06-D3(BJ)": 1.87, "rev-vdW-DF2": 1.56, "RPBE": 1.22}, {"member": "with its top two layers of Ge, at the two atoms of one dimer (Ge–Cl and Ge–H)", "r²SCAN+rVV10": 1.92, "HSE06-D3(BJ)": 1.87, "rev-vdW-DF2": 1.57, "RPBE": 1.24}], "agreement": {"margin": 0.03, "all methods but RPBE": {"on_each_member's_sign": {"agree": 4, "disagree": 0}, "on_each_pair's_order": {"agree": 5, "disagree": 0, "too_close_to_tell": 1}}, "all methods": {"on_each_member's_sign": {"agree": 4, "disagree": 0}, "on_each_pair's_order": {"agree": 5, "disagree": 0, "too_close_to_tell": 1}}, "HSE06-D3(BJ) against r²SCAN+rVV10": {"on_each_member's_sign": {"agree": 4, "disagree": 0}, "on_each_pair's_order": {"agree": 5, "disagree": 0, "too_close_to_tell": 1}, "mean_difference": -0.0475, "mean_absolute_difference_as_percent_of_the_mean_size": 2.2, "mean_absolute_difference_in_changes_between_members_as_percent_of_their_mean_size": 4.2}, "rev-vdW-DF2 against r²SCAN+rVV10": {"on_each_member's_sign": {"agree": 4, "disagree": 0}, "on_each_pair's_order": {"agree": 5, "disagree": 0, "too_close_to_tell": 1}, "mean_difference": -0.315, "mean_absolute_difference_as_percent_of_the_mean_size": 14.5, "mean_absolute_difference_in_changes_between_members_as_percent_of_their_mean_size": 10.4}, "RPBE against r²SCAN+rVV10": {"on_each_member's_sign": {"agree": 4, "disagree": 0}, "on_each_pair's_order": {"agree": 5, "disagree": 0, "too_close_to_tell": 1}, "mean_difference": -0.657, "mean_absolute_difference_as_percent_of_the_mean_size": 30.2, "mean_absolute_difference_in_changes_between_members_as_percent_of_their_mean_size": 8.8}}}]}